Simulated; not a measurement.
{"fragment": "SiH2Cl", "formula": "SiH2Cl", "face": "C54-TiSi₂(111)", "about": "Part of a network of reactions for the thermal atomic layer deposition of TiSi2 on itself. The slab was cut from the crystal at rev-vdW-DF2's lattice (a = 4.805, b = 8.267, c = 8.541 Å), and is 6.9 Å thick, with its lowest 42% of atoms held and Si outermost. In rev-vdW-DF2 it had the lowest surface energy of 26 endings of 9 low-index faces that aren't polar, each in its smallest cell, at chemical potentials midway between those of the film's equilibria with its two neighbouring solids. In rev-vdW-DF2's tests of this slab with Cl, CO and an adatom, a finer k-mesh than the energies' moved an energy of adsorption by up to 0.01 eV (1.1%), a wider cell (where the site was the same) by 0.006 eV (0.5%), and more held layers by 0.04 eV (3.5%), where the percentages are of those energies' mean size. The film is taken to be this form of the crystal, though it may grow in another, or be amorphous.", "method": "Plane-wave PAW DFT. rev-vdW-DF2 made the structures and vibrations, from starts that learned potentials proposed, and r²SCAN+rVV10, optB88-vdW and RPBE are single points on those structures. optB88-vdW is close kin to rev-vdW-DF2, so their agreement shows little, and RPBE has no dispersion, so it binds large fragments too weakly. A star marks what is adsorbed. Each fragment is alone in its cell on a clean face, where a film that grows is crowded and rough. Energies are electronic, with no zero-point energy unless they say so. The slab is Ti24Si48, with its lowest 30 atoms held, in a cell of 1.36 nm² by 22.5 Å, with a dipole correction. Its k-mesh is 2×2 shifted for structures and 3×3 for energies, which are extrapolated from a Gaussian smearing of 0.2 eV. Each energy had a search for lower electronic states. rev-vdW-DF2's also tested for a magnet, and the other methods have spin only where it found one. Free molecules and solids were relaxed in rev-vdW-DF2 too, in cells and meshes of their own, and each method has one cutoff for them and the slab. Atoms count as bonded within 1.22 times the sum of their covalent radii plus 0.1 Å, and hollows of different stacking aren't told apart. Wavenumbers are with the slab held still, so by the reduced mass the stretch of a bond to one of its atoms is too low, by up to about half where that atom is much the lighter.", "search": "The learned potential PET-MAD relaxed 40 starts, which were made by docking it at random sites. It then tried 16 changes to the lowest. Another learned potential relaxed 96 more starts. DFT relaxed 5 of the proposed structures.", "known_errors": ["Against 9 binding energies of H, O and small molecules on Ru, Rh and Ir, derived from measurements, the mean absolute error was 0.33 eV (29% of the mean size) in rev-vdW-DF2, 0.49 (43%) in r²SCAN+rVV10, 0.33 (29%) in optB88-vdW and 0.29 (25%) in RPBE. In rev-vdW-DF2, all of them were too strong. RPBE's error is mostly that of NH₃ and two alkanes, which it binds too weakly or not at all. In rev-vdW-DF2, 7 differences between them of over 0.2 eV (0.61 on average) were 25% off, and 100% had the right sign. So rev-vdW-DF2 missed our pass mark (0.2 eV and 25%, with differences under 50% off and 85% right in sign). Trends between faces are barely tested. No measured case had a halogen, a precursor or a large ligand, or was on Mo or a compound.", "A random 75 early fragments were searched again, about three times as hard and from another seed. In rev-vdW-DF2 that found a state over 0.1 eV lower (3% of a mean formation energy) in 6 of them, by at most 0.8 eV. The larger ones among them had had about 50 to 65 starts on PET-MAD, where later ones have 112."], "first_starts_that_became_something_else_on_PET-MAD": {"SiH2* + Cl*": 2}, "formation_energy_eV": {"reaction": "SiH4(g) + HCl(g) → SiH2Cl* + 1.5 H2(g)", "rev-vdW-DF2": -1.35, "r²SCAN+rVV10": -1.34, "optB88-vdW": -1.35, "RPBE": -0.68, "range": "0.67 eV, 57% of their mean size (0.01 eV without RPBE)", "signs": "agree"}, "in_rev-vdW-DF2": {"bonded": "Si to 2 Si and 1 Ti", "bonds_to_the_slab_Å": {"Si1–Ti(s)": [2.67], "Si1–Si(s)": [2.83, 2.92]}, "own_bonds_Å": {"Si1–H2": 1.5, "Si1–H3": 1.5, "Si1–Cl4": 2.15}, "bader_charge_e": -0.34, "bader_charges_e": {"Si1": 1.69, "H2": -0.65, "H3": -0.63, "Cl4": -0.75}, "work_function_eV": {"clean": 4.68, "with_it": 5.07}, "d_band_centre_of_the_bonded_atoms_when_clean_eV": 1.13, "largest_move_of_a_slab_atom_Å": 0.07, "wavenumbers_cm-1": "32 56 107 115 228 390 413 699 769 883 2076 2083", "poses_and_their_eV_above_it_on_the_structures_mesh": [["Si to 2 Si and 1 Ti", 0.0], ["Si to 1 Si and 1 Ti; H to 1 Ti", 0.05], ["Si to 2 Si and 1 Ti; H to 1 Ti", 0.24]], "structure_Å": "Si1 0.00 0.00 1.61; H2 0.03 -1.41 2.14; H3 -1.03 0.72 2.43; Cl4 1.79 0.84 2.47; Ti(s) -0.49 0.54 -0.96; Si(s) 1.41 -0.98 -0.63; Si(s) -2.14 -1.14 -0.01"}, "run_times": ["a search for a fragment's poses with the learned potential PET-MAD (76 atoms): 168 s on 16 vCPUs (AMD EPYC).", "relaxations with a learned potential, and not DFT (76 atoms): 4 s on one shared H100.", "rev-vdW-DF2 relaxation of a slab, 6 runs (72 to 76 atoms): 25 to 111 s each on 16 vCPUs (AMD EPYC).", "rev-vdW-DF2 single point on a slab, with a search for lower electronic states, 4 runs (72 to 76 atoms): 15 to 371 s each on 16 vCPUs (AMD EPYC).", "r²SCAN+rVV10 single point on a slab, with a search for lower electronic states, 2 runs (72 to 76 atoms): 68 to 124 s each on 16 vCPUs (AMD EPYC).", "optB88-vdW single point on a slab, with a search for lower electronic states, 2 runs (72 to 76 atoms): 23 to 51 s each on 16 vCPUs (AMD EPYC).", "RPBE single point on a slab, with a search for lower electronic states, 2 runs (72 to 76 atoms): 31 to 35 s each on 16 vCPUs (AMD EPYC).", "rev-vdW-DF2 force constants of an adsorbate by finite differences in the DFT code (76 atoms): 329 s on 16 vCPUs (AMD EPYC)."]}